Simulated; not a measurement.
{"material": "A free film of monoclinic (P2₁/c) Hf0.5Zr0.5O2 with (-111) faces, 6 layers of cations thick, in a 2×1 cell, at its crystal's own lattice, bare, doped with 1 × (1 Si for Hf) in the cell", "series": ["A free film of monoclinic (P2₁/c) Hf0.5Zr0.5O2 with (-111) faces, 6 layers of cations thick, at its crystal's own lattice, bare, doped with 1 × (1 Si for Hf) in the cell. What changes is the cell, in which a larger one dilutes the dopants.", "A free film of a compound in the phase monoclinic (P2₁/c) with (-111) faces, 6 layers of cations thick, in a 2×1 cell, at its crystal's own lattice, bare, doped with 1 × (1 Si for the host's cation) in the cell. What changes is the compound.", "A free film of monoclinic (P2₁/c) Hf0.5Zr0.5O2 with (-111) faces, 6 layers of cations thick, in a 2×1 cell, at its crystal's own lattice, bare, doped with 1 × (a dopant's neutral group) in the cell. What changes is the dopant.", "A free film of Hf0.5Zr0.5O2, 6 layers of cations thick, with 8 in each, at its crystal's own lattice, doped with 1 × (1 Si for Hf) in the cell. What changes is the phase and its face."], "method": "Plane-wave PAW DFT in VASP 6.6.1, with static nuclei and a 600 eV cutoff, on a neutral periodic film of Zr24Hf23SiO96 with 14 Å of vacuum and a dipole correction. It was cut from the crystal's r²SCAN+rVV10 structure (indexed on a cell of 5.107, 5.209 and 5.268 Å at 90.0°, 99.2° and 90.0°), with a face of 13.452 × 7.295 Å at 63.6°. Hf and Zr fill alternate planes, which cross the film. Energies are on a 1×1 k-mesh that is shifted off Γ. Levels are on a 1×2 one with Γ, which can miss a band's edge, and so are HSE06's energies, as differences from r²SCAN+rVV10's. One-shot HSE06 is HSE06's energy and levels on r²SCAN+rVV10's orbitals, without self-consistency. There is no vibrational energy, substrate or electrode. The cell has 48 cation sites, 8 in each layer, so the dopants aren't dilute. At each depth the learned potential PET-MAD, with an electrostatic term of ours, searched their sites and surroundings, from the undoped film's r²SCAN+rVV10 structure. The dopants stay in the named layers of cations, or for an anion beside them, and anything that only balances their charge may lie about a layer further. The middle is only 2 layers under a face's, so it isn't the bulk. It is both central layers, which dopants may share, so the sign of the vacuum's step there can depend on which the search took. A dopant may also take a Zr's place, and that Zr then takes a nearby Hf's in its layer. r²SCAN+rVV10 relaxed the lowest few, with every atom free and steps from PET-MAD, and the other functionals' values are single points on the lowest that keeps the phase, or failing that the lowest. For the solution energy the undoped film takes up 1 cation of α-cristobalite and gives off 1 cation of monoclinic HfO2. By our own mark, a doped film keeps its phase if the bonds of the half of its cations that lie furthest from the dopants are, as vectors, within 0.16 Å of the undoped film's on average.", "known_errors": ["r²SCAN+rVV10's segregation energies, against 4 estimated from annealed surfaces (Y in ZrO2 and Al2O3, Ca in MgO and Mg in Al2O3): 143% off on average (our mark is 50%), and 3 are too large in size; 4 of 4 have the right sign. This missed our marks. Their trends across dopants, and the solution energies, are unchecked.", "The crystals' ionisation energies in HSE06, one-shot or self-consistent, against 9 from photoemission on oxides and GaN: 7% off on average (our mark is 10%), and 3 are too large in size; the changes between them are 71% off (mark 50%), and 24 of 27 go the right way. This missed our marks.", "A search with twice the effort, from another seed, found a lower form, by over 0.05 eV a cell, in 3 of 35 of the dopants' depths that keep their phase. The largest gain was 1.05 eV a cell, or 70% of their mean solution energy.", "In PBEsol, Quantum ESPRESSO's energies for each area differ from VASP's by 1.1% on average, in 82 of our bare films.", "On average over the 306 of our bare Hf0.5Zr0.5O2 films that had both, one-shot HSE06 differs from self-consistent HSE06 by 0.2% in the energy for each area, +0.05 eV (+0.6%) in the ionisation energy and +0.13 eV (+2.4%) in the gap.", "A dopant's own empty level may be further off. One-shot gaps are wider than self-consistent ones by 10% in TiO2, 32% in CeO2, and within 5% of them in our other compounds that had both.", "A doped film often has several nearly tied forms, and which is lowest can change the vacuum's step by 1 eV, or as much as its whole size."], "thickness_at_the_crystal's_density_nm": 1.89, "segregation_energy_eV_per_Si": {"about": "The film's energy with the dopants there, over that with them in its middle.", "in the top layer": {"r²SCAN+rVV10": -1.315, "r²SCAN": -1.261, "PBEsol": -1.232, "LDA": -1.296, "one-shot HSE06": -1.339, "methods_agree_on_the_sign": "yes"}, "in the second layer": {"r²SCAN+rVV10": -0.049, "r²SCAN": -0.017, "PBEsol": -0.021, "LDA": -0.05, "one-shot HSE06": 0.013, "methods_agree_on_the_sign": "too close to tell"}}, "about_the_edges": "Against the vacuum beside each face. The film's own edges are its last filled and first empty levels, wherever in the film they lie.", "the_undoped_film's_own_edges_eV": {"r²SCAN+rVV10": {"top": {"ionisation_energy": 6.82, "electron_affinity": 2.88}, "bottom": {"ionisation_energy": 6.83, "electron_affinity": 2.89}, "gap": 3.94}, "one-shot HSE06": {"top": {"ionisation_energy": 7.57, "electron_affinity": 2.43}, "bottom": {"ionisation_energy": 7.59, "electron_affinity": 2.44}, "gap": 5.14}}, "about_the_sites": "Coordinations are Hoppe's effective ones, with their weighted bond lengths, and charges are Bader's.", "with_the_dopants": {"in the top layer": {"search": "PET-MAD relaxed 175 starts, of which 0 left the phase, and r²SCAN+rVV10 relaxed 2. Of PET-MAD's starts, 1 came from the forms that like dopants or hosts take. The others ended +0.03 eV from this one.", "r²SCAN+rVV10_change_in_the_bonds_far_from_them_A": 0.01, "that_change_in_each_layer_from_the_top_A": [0.38, 0.09, 0.04, 0.01, 0.0, 0.0], "solution_energy_eV_per_Si": {"r²SCAN+rVV10": 0.899, "r²SCAN": 0.979, "PBEsol": 0.857, "LDA": 0.764, "one-shot HSE06": 0.962, "methods_agree_on_the_sign": "yes"}, "change_from_the_undoped_film_in_the_top's_vacuum_over_the_bottom's_eV": {"r²SCAN+rVV10": 0.43, "r²SCAN": 0.44, "PBEsol": 0.41, "LDA": 0.4}, "the_film's_own_edges_eV": {"r²SCAN+rVV10": {"top": {"ionisation_energy": 7.26, "electron_affinity": 3.29}, "bottom": {"ionisation_energy": 6.83, "electron_affinity": 2.87}, "gap": 3.96}, "one-shot HSE06": {"top": {"ionisation_energy": 8.01, "electron_affinity": 2.84}, "bottom": {"ionisation_energy": 7.59, "electron_affinity": 2.42}, "gap": 5.16}}, "r²SCAN+rVV10_sites": [{"what": "Si", "depth_under_the_top_layer_A": 0.27, "coordination": 4.0, "bond_A": 1.64, "bader_charge_e": 3.2}]}, "in the second layer": {"search": "PET-MAD relaxed 176 starts, of which 0 left the phase, and r²SCAN+rVV10 relaxed 3. Of PET-MAD's starts, 2 came from the forms that like dopants or hosts take. The others ended +0.02 and +0.03 eV from this one.", "r²SCAN+rVV10_change_in_the_bonds_far_from_them_A": 0.02, "that_change_in_each_layer_from_the_top_A": [0.11, 0.23, 0.1, 0.03, 0.01, 0.0], "solution_energy_eV_per_Si": {"r²SCAN+rVV10": 2.165, "r²SCAN": 2.223, "PBEsol": 2.068, "LDA": 2.01, "one-shot HSE06": 2.314, "methods_agree_on_the_sign": "yes"}, "change_from_the_undoped_film_in_the_top's_vacuum_over_the_bottom's_eV": {"r²SCAN+rVV10": -0.17, "r²SCAN": -0.17, "PBEsol": -0.15, "LDA": -0.15}, "the_film's_own_edges_eV": {"r²SCAN+rVV10": {"top": {"ionisation_energy": 6.65, "electron_affinity": 2.79}, "bottom": {"ionisation_energy": 6.83, "electron_affinity": 2.98}, "gap": 3.86}, "one-shot HSE06": {"top": {"ionisation_energy": 7.4, "electron_affinity": 2.34}, "bottom": {"ionisation_energy": 7.59, "electron_affinity": 2.52}, "gap": 5.06}}, "r²SCAN+rVV10_sites": [{"what": "Si", "depth_under_the_top_layer_A": 2.96, "coordination": 3.9, "bond_A": 1.673, "bader_charge_e": 3.19}]}, "in the middle": {"search": "PET-MAD relaxed 176 starts, of which 0 left the phase, and r²SCAN+rVV10 relaxed 3. Of PET-MAD's starts, 2 came from the forms that like dopants or hosts take. The others ended +0.13 and +0.14 eV from this one.", "r²SCAN+rVV10_change_in_the_bonds_far_from_them_A": 0.05, "that_change_in_each_layer_from_the_top_A": [0.03, 0.04, 0.08, 0.23, 0.1, 0.06], "solution_energy_eV_per_Si": {"r²SCAN+rVV10": 2.214, "r²SCAN": 2.24, "PBEsol": 2.089, "LDA": 2.06, "one-shot HSE06": 2.301, "methods_agree_on_the_sign": "yes"}, "change_from_the_undoped_film_in_the_top's_vacuum_over_the_bottom's_eV": {"r²SCAN+rVV10": -0.19, "r²SCAN": -0.19, "PBEsol": -0.16, "LDA": -0.16}, "the_film's_own_edges_eV": {"r²SCAN+rVV10": {"top": {"ionisation_energy": 6.63, "electron_affinity": 2.86}, "bottom": {"ionisation_energy": 6.83, "electron_affinity": 3.06}, "gap": 3.77}, "one-shot HSE06": {"top": {"ionisation_energy": 7.38, "electron_affinity": 2.41}, "bottom": {"ionisation_energy": 7.58, "electron_affinity": 2.61}, "gap": 4.97}}, "r²SCAN+rVV10_sites": [{"what": "Si", "depth_under_the_top_layer_A": 9.26, "coordination": 4.0, "bond_A": 1.674, "bader_charge_e": 3.19}]}}, "r²SCAN+rVV10_structure_with_the_dopants_in_the_top_layer": {"cell_A": [[13.452, 0.0, 0.0], [3.239, 6.537, 0.0], [0.0, 0.0, 32.2]], "fractional_positions": {"O": "0.2436 0.8429 0.7829; 0.7294 0.8719 0.7819; 0.1349 0.5473 0.7805; 0.9270 0.9792 0.7699; 0.6937 0.4875 0.7684; 0.4358 0.0184 0.7622; 0.4315 0.4194 0.7557; 0.0445 0.1537 0.7552; 0.9126 0.5243 0.7533; 0.5736 0.0982 0.7267; 0.2359 0.1700 0.7234; 0.7514 0.1676 0.7221; 0.5137 0.6780 0.7215; 0.0256 0.6952 0.7148; 0.2111 0.7897 0.7079; 0.7296 0.7371 0.7068; 0.3875 0.2454 0.6887; 0.8927 0.2462 0.6859; 0.0716 0.3559 0.6743; 0.5753 0.3583 0.6732; 0.8487 0.8755 0.6681; 0.3498 0.8793 0.6680; 0.1947 0.5191 0.6500; 0.6939 0.5169 0.6486; 0.5582 0.8994 0.6463; 0.0575 0.9012 0.6423; 0.3958 0.5458 0.6269; 0.8962 0.5467 0.6253; 0.1766 0.0721 0.6208; 0.6760 0.0688 0.6208; 0.3609 0.1785 0.6106; 0.8606 0.1785 0.6086; 0.5400 0.6129 0.5875; 0.0428 0.6060 0.5866; 0.2251 0.7248 0.5763; 0.7242 0.7249 0.5760; 0.5035 0.2482 0.5709; 0.0038 0.2487 0.5693; 0.3457 0.8939 0.5545; 0.8455 0.8941 0.5542; 0.2085 0.2701 0.5438; 0.7074 0.2713 0.5438; 0.5463 0.9215 0.5286; 0.0470 0.9194 0.5282; 0.3289 0.4399 0.5230; 0.8279 0.4410 0.5225; 0.5061 0.5592 0.5109; 0.0067 0.5598 0.5101; 0.1966 0.9696 0.4895; 0.6965 0.9691 0.4895; 0.3765 0.0926 0.4785; 0.8764 0.0927 0.4782; 0.6542 0.6182 0.4721; 0.1552 0.6176 0.4718; 0.4978 0.2628 0.4573; 0.9975 0.2628 0.4571; 0.3595 0.6378 0.4444; 0.8593 0.6379 0.4441; 0.6985 0.2887 0.4308; 0.1987 0.2878 0.4307; 0.4798 0.8100 0.4246; 0.9799 0.8098 0.4245; 0.6573 0.9323 0.4124; 0.1577 0.9319 0.4124; 0.3479 0.3368 0.3916; 0.8478 0.3367 0.3915; 0.5297 0.4590 0.3807; 0.0298 0.4588 0.3805; 0.3064 0.9874 0.3737; 0.8061 0.9875 0.3737; 0.6511 0.6295 0.3601; 0.1512 0.6294 0.3600; 0.5115 0.0075 0.3462; 0.0116 0.0074 0.3462; 0.3527 0.6566 0.3327; 0.8526 0.6567 0.3327; 0.6316 0.1804 0.3261; 0.1317 0.1801 0.3260; 0.3097 0.2913 0.3140; 0.8096 0.2914 0.3139; 0.5057 0.6987 0.2944; 0.0057 0.6988 0.2943; 0.6818 0.8333 0.2837; 0.1819 0.8331 0.2836; 0.4578 0.3593 0.2775; 0.9578 0.3592 0.2774; 0.2988 0.0001 0.2542; 0.7987 0.0001 0.2542; 0.1648 0.3611 0.2440; 0.6647 0.3611 0.2440; 0.5108 0.0336 0.2341; 0.0108 0.0335 0.2341; 0.7811 0.5429 0.2309; 0.2811 0.5427 0.2309; 0.4687 0.6726 0.2171; 0.9687 0.6725 0.2171", "Hf": "0.1082 0.8228 0.7580; 0.6240 0.8018 0.7532; 0.0825 0.3969 0.7426; 0.2510 0.2136 0.6594; 0.7571 0.2086 0.6569; 0.2332 0.7608 0.6453; 0.7356 0.7564 0.6441; 0.4040 0.5852 0.5604; 0.9052 0.5846 0.5594; 0.3842 0.1342 0.5474; 0.8851 0.1337 0.5461; 0.5564 0.9535 0.4618; 0.0570 0.9528 0.4616; 0.5357 0.5035 0.4489; 0.0361 0.5029 0.4485; 0.7081 0.3212 0.3645; 0.2084 0.3208 0.3645; 0.6900 0.8667 0.3499; 0.1901 0.8666 0.3498; 0.3641 0.6865 0.2621; 0.8641 0.6866 0.2620; 0.3404 0.2452 0.2533; 0.8404 0.2452 0.2532", "Zr": "0.8725 0.2759 0.7477; 0.5920 0.3751 0.7389; 0.8461 0.8336 0.7386; 0.3302 0.8687 0.7383; 0.5134 0.6639 0.6501; 0.0144 0.6643 0.6499; 0.4976 0.2072 0.6368; 0.9978 0.2112 0.6359; 0.1681 0.0310 0.5517; 0.6679 0.0314 0.5515; 0.6456 0.5826 0.5387; 0.1464 0.5826 0.5387; 0.3193 0.3999 0.4542; 0.8189 0.4008 0.4539; 0.2984 0.9501 0.4404; 0.7981 0.9499 0.4403; 0.4714 0.7699 0.3559; 0.9714 0.7699 0.3558; 0.4494 0.3223 0.3430; 0.9494 0.3222 0.3429; 0.6201 0.1372 0.2615; 0.1202 0.1370 0.2614; 0.5959 0.6876 0.2439; 0.0960 0.6876 0.2438", "Si": "0.4390 0.2077 0.7359"}}, "run_times": ["a crystal's r²SCAN+rVV10 relaxation in VASP, with steps from PET-MAD, 2 runs (12 atoms): 255 to 473 s each on 16 vCPUs (AMD EPYC).", "a search of the faces with the learned potential PET-MAD, 4 runs (72 to 144 atoms): 281 to 2,001 s each on 16 vCPUs (AMD EPYC, Intel Xeon).", "a film's r²SCAN+rVV10 relaxation in VASP, with steps from PET-MAD (72 atoms): 932 s on 16 vCPUs (AMD EPYC).", "a film's r²SCAN+rVV10 relaxation in VASP, with steps from PET-MAD, 10 runs (144 atoms): 873 to 2,351 s each on 32 vCPUs (AMD EPYC, Intel Xeon).", "a search of the dopants' sites with the learned potential PET-MAD, 6 runs (144 atoms): 250 to 503 s each on 32 vCPUs (AMD EPYC, Intel Xeon).", "a search of the dopants' sites with the learned potential PET-MAD, 3 runs (144 atoms): 38 to 128 s each on 8 vCPUs (AMD EPYC, Intel Xeon).", "a film's single points in VASP, in r²SCAN+rVV10, r²SCAN, PBEsol and the LDA, with Bader's charges by critic2, 4 runs (144 atoms): 2,955 to 3,537 s each on 32 vCPUs (AMD EPYC).", "a film's one-shot HSE06 single point in VASP, after one in r²SCAN+rVV10, 4 runs (144 atoms): 3,943 to 4,898 s each on 32 vCPUs (AMD EPYC).", "a crystal's single points in VASP, in r²SCAN+rVV10, r²SCAN, PBEsol and the LDA, with Bader's charges by critic2, 2 runs (12 to 24 atoms): 203 to 302 s each on 8 vCPUs (AMD EPYC).", "a crystal's one-shot HSE06 single point in VASP, after one in r²SCAN+rVV10 (24 atoms): 278 s on 16 vCPUs (AMD EPYC).", "a crystal's r²SCAN+rVV10 relaxation in VASP, with steps from PET-MAD (12 atoms): 447 s on 8 vCPUs (AMD EPYC).", "a crystal's one-shot HSE06 single point in VASP, after one in r²SCAN+rVV10, 2 runs (12 atoms): 104 to 135 s each on 8 vCPUs (AMD EPYC).", "a crystal's single points in VASP, in r²SCAN+rVV10, r²SCAN, PBEsol and the LDA, with Bader's charges by critic2 (12 atoms): 176 s on 16 vCPUs (AMD EPYC)."]}